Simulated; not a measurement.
{"formula": "ScZn3", "space_group": "Cmcm", "property": "electric field gradients and quadrupole couplings", "method": {"name": "r²SCAN", "program": "dft", "known_error": "In our tests on 74 crystals, 83 quadrupole couplings of various elements lay typically 10% from the measured ones, and within 25% four times in five, though small ones can be far off."}, "notes": ["The gradients are for atoms at rest. Vzz is the tensor's principal value of largest size. A coupling is the size of eQVzz/h, for the isotope's tabulated quadrupole moment Q (Stone, IAEA, INDC(NDS)-0833, 2021). A site's number counts its element's sites in the structure's order."], "caution": "Some of these results are doubtful; see the notes after them.", "structure": {"cell": {"a": 6.256, "b": 9.678, "c": 4.269}, "sites": [["Sc", "4c", 0, 0.1398, 0.25], ["Zn", "4c", 0, 0.6705, 0.25], ["Zn", "8g", 0.2105, 0.4095, 0.25]], "relaxed_in": "r²SCAN", "starting_structure": "a calculated one from the Open Quantum Materials Database"}, "values": {"sites": {"Sc": {"Vzz_1e21_V_per_m2": -1.8, "asymmetry": 0.11, "Vzz_axis": "along b", "isotope": "45Sc", "quadrupole_coupling_size_MHz": 9.57, "highest_NQR_line_MHz": 2.05}, "Zn1": {"Vzz_1e21_V_per_m2": 3.85, "asymmetry": 0.44, "isotope": "67Zn", "quadrupole_coupling_size_MHz": 11.4, "highest_NQR_line_MHz": 3.29}, "Zn2": {"Vzz_1e21_V_per_m2": -4.5, "asymmetry": 0.69, "isotope": "67Zn", "quadrupole_coupling_size_MHz": 13.3, "highest_NQR_line_MHz": 3.7}}}, "ground_state": {"method": "r²SCAN", "program": "dft", "energy_above_hull_meV_per_atom": 28, "magnetic_order": "none"}, "notes_on_the_results": {"notes": ["At Zn1 and Zn2, a coarser mesh of k-points may change the gradient by up to a quarter, or by 0.04 × 10²¹ V/m² where it is small.", "The remaining notes are on the crystal's structure and ground state.", "The crystal lies 28 meV per atom above another structure of this formula, one built by analogy with a form of LuZn₃, in space group Pnma."]}, "run_times": {"this_property": ["r²SCAN single point with electric field gradients, 2 runs (8 atoms): 12 s (1,536 k-points) and 20 s (3,136 k-points) on 16 vCPUs (AMD EPYC)."]}}